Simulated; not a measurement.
{"formula": "Hf3CoNi2Al3", "space_group": "P-62m", "property": "orbital make-up of the electronic states", "method": {"name": "r²SCAN, with Löwdin's projections of the states", "program": "our DFT code", "known_error": "In our tests on 61 crystals, our DFT code and VASP agreed within 0.05 eV on a centre and 1 point on a share nine times in ten, but another choice of orbitals often changes a share by 10 to 60% of itself, and typically moves a centre by 0.1 eV, or by 0.3 for an early metal's d and 0.7 for a metal's p."}, "notes": ["Our DFT code projects the states on free atoms' orbitals, made orthogonal by Löwdin's method, and our own script averages over energy, so counts and shares are approximate.", "A shell's centre is the mean energy of the middle 80% of its filled states, over all its element's atoms, and its marks are the means around their 10% and 90% points. Its count includes its share of the bonds, so a formally empty shell has one too.", "Energies are from the Fermi level, and states are counted down to −12 eV, or −17 for Hf 5d and Al 3p. A shell may have gaps between its marks, so its centre is a mean and needn't be a level. Weight in a distant band can pull a mark far out, and the centre too.", "Densities of states are of both spins, and are converged to about 5%, except beside narrow peaks and in dips. Those at the Fermi level are averaged over about 0.1 eV, so beside a steep edge they take in its tail.", "The rest of the states lies in shells that aren't named, such as most elements' outer s, or in no orbital, as between the atoms. Most metals' empty p shells aren't projected on, so their neighbours' counts and shares take in part of that weight.", "These states are calculated without spin–orbit coupling, which would split Hf 5d.", "The remaining notes are on the crystal's structure and ground state.", "r²SCAN puts the magnetic metals Cr, Fe and Co too low in energy beside many of their compounds, so one that has been made can seem unstable, most of all where that element is among its competing phases."], "values": {"filled_shells": {"Hf 5d": {"electrons_per_atom": 3.1, "centre_eV": -2.48, "lower_mark_eV": -5.2, "upper_mark_eV": -0.4}, "Co 3d": {"electrons_per_atom": 8.1, "centre_eV": -1.61, "lower_mark_eV": -3.1, "upper_mark_eV": -0.5}, "Ni 3d": {"electrons_per_atom": 8.8, "centre_eV": -2.45, "lower_mark_eV": -3.4, "upper_mark_eV": -1.4}, "Al 3p": {"electrons_per_atom": 2.4, "centre_eV": -3.14, "lower_mark_eV": -6.6, "upper_mark_eV": -0.5}}, "states_at_the_fermi_level_per_eV_per_atom": 0.54, "mean_states_per_eV_per_atom_in_ranges_from_the_fermi_level": {"−1.5 to 0 eV": 0.77, "−0.3 to 0 eV": 0.68, "0 to 0.3 eV": 0.52, "0 to 1.5 eV": 0.55}, "shares_at_the_fermi_level_percent": {"Hf 5d": 38, "Al 3p": 21, "Co 3d": 16, "Ni 3d": 15, "the rest": 10}, "states_at_the_fermi_level_per_eV_per_atom_of_its_element": {"Hf 5d": 0.62, "Co 3d": 0.79, "Ni 3d": 0.35, "Al 3p": 0.35}}, "structure": {"cell": {"a": 6.767, "c": 3.488}, "sites": [["Hf", "3f", 0.4091, 0, 0], ["Co", "1a", 0, 0, 0], ["Ni", "2d", "1/3", "2/3", 0.5], ["Al", "3g", 0.7519, 0, 0.5]], "relaxed_in": "r²SCAN", "starting_structure": "a calculated one from the Open Quantum Materials Database"}, "ground_state": {"method": "r²SCAN", "program": "our DFT code", "energy_above_hull_meV_per_atom": 23, "magnetic_order": "none"}, "notes_on_the_results": {"notes": ["Within 1.5 eV of the Fermi level the density of states, per eV and atom and averaged over about 0.1 eV, is highest (1.41) at the lower end of that range. Within 1.5 eV of the Fermi level it is lowest (0.32) at +0.40 eV."]}, "run_times": {"this_property": ["Our DFT code, r²SCAN single point with density of states (9 atoms, 360 k-points, 2,299-point k-mesh for the density of states): 1.7 min on 4 vCPUs (AMD EPYC)."]}}